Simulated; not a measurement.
{"material": "amorphous B₅₆Si₂₂H₁₄O₈ at 1.694 g/cm³", "nominal_atomic_percent": {"B": 56.0, "H": 14.0, "O": 8.0, "Si": 22.0}, "how_its_cells_were_made": "Learned potentials (NEPs) cooled 6 melts of about 112 atoms (starting temperature 2200 to 2500 K) at 4.7 to 22 K/ps, at the stated density. Of several coolings of each, the amorphous one of lowest energy was annealed by the learned potential PET-MAD. The amorphous ones were 6 from NEP89. VASP, in r²SCAN+rVV10 without spin, then relaxed each glass's atoms at 0 K. Springs hindered gas molecules from forming while it was hot, and O from bonding to C or H. The density is an input. So fast a quench leaves far more dangling bonds than a real film has, and the composition may really crystallise or unmix.", "cells": 6, "density": {"method": "It's an input.", "g_per_cm3": 1.69}, "pressure": {"method": "The static pressure at that density, in r²SCAN+rVV10 by our DFT code.", "known_error": "It was within 1.5 GPa of VASP's in 19 films. It depends on the quench, and isn't a prediction of a deposited film's stress.", "gpa": -2.4}, "thermal_conductivity": {"method": "Calculated by the harmonic theory of Allen and Feldman, in r²SCAN+rVV10 without spin, by our plane-wave PAW DFT code. That relaxed each cell's atoms again at its volume, to 0.003 eV/Å, and found its force constants by perturbation theory, at 500 eV and the k-point (¼, ¼, ¼). They were interpolated to 4×4×4 wavevectors. The long-ranged forces of the Born charges are left out in every cell, and the levels there are smeared by 0.05 eV. A mode's diffusivity sums its couplings to the others by the heat flux, and we gave that sum's delta function a Gaussian's standard deviation of 1.6 to 1.8 meV, which is four spacings of the lower half of the modes. The modes have Bose–Einstein statistics, and the structure is frozen at every temperature. Anharmonicity, the long free paths of sound waves, any electrons' heat and a film's interfaces are left out.", "known_error": "It failed its check, and can read far too low. For 17 films of silicon nitride, silicon and carbon at room temperature, it gave a median 0.7 of the measured value, and 0.4 to 1.0 for eight in ten. It told them apart no better than one constant does. Hydrogenated silicon came out at a third of the measured value, and a bulk diamond-like carbon at under a tenth. Three carbon films read 0.8 to 1.5 at room temperature, and 0.4 to 0.9 at 100 K.", "numerical_tests": "In tests on ten networks' cells, more k-points moved the value at 300 K by 1% or less, and the Born charges' forces by up to 3%. Twice the atoms raised silicon's by 11%. VASP's force constants, with our own sum, agreed within about 1% in one cell.", "cautions": ["Some of these results are doubtful; see the notes after them."], "at_300_k_w_per_m_k": 0.504, "its_standard_error_over_the_cells": 0.01, "by_cell_at_300_k_w_per_m_k": {"1": 0.472, "2": 0.461, "3": 0.544, "4": 0.511, "5": 0.514, "6": 0.521}, "thermal_diffusivity_at_300_k_mm2_per_s": 0.296, "by_temperature_w_per_m_k": {"100 K": 0.26, "150 K": 0.361, "200 K": 0.428, "250 K": 0.473, "300 K": 0.504, "400 K": 0.543, "500 K": 0.565, "600 K": 0.578}, "notes_on_the_results": {"cautions": ["In cells 3 and 4, halving or doubling the Gaussian changes the value at 100 K by 10 to 13%.", "Cell 3: Its response to a field was very uneven, or off by over 10% by the program's estimate, so it was run again without the field.", "Cell 4: Its response to a field was very uneven, or off by over 10% by the program's estimate, so it was run again without the field."]}}, "minimum_thermal_conductivity": {"method": "Cahill and Pohl's formula, for comparison, with the speeds of sound from Voigt's averages of VASP's r²SCAN+rVV10 elastic constants. For those a learned potential proposed how the ions follow a strain.", "known_error": "For 17 films, the value at 300 K was a median 0.75 of the measured one, and 0.55 to 1.5 for eight in ten. It told them apart no better than one constant does.", "longitudinal_and_transverse_speeds_km_per_s": [7.17, 4.42], "at_300_k_w_per_m_k": 1.3, "at_high_temperature_w_per_m_k": 1.6}, "thermodynamics": {"method": "Our harmonic sums over the same r²SCAN+rVV10 modes of our DFT code, at constant volume.", "known_error": "They weren't checked against measurements. They leave out anharmonicity, expansion, the glass transition and the configurational entropy.", "heat_capacity_j_per_g_k": {"100 K": 0.283, "150 K": 0.487, "200 K": 0.683, "250 K": 0.858, "300 K": 1.01, "400 K": 1.23, "500 K": 1.37, "600 K": 1.47}, "vibrational_entropy_at_300_k_j_per_k_and_mole_of_atoms": 11.2, "zero_point_energy_mev_per_atom": 123.0}, "vibrations": {"method": "Our sums over the same harmonic r²SCAN+rVV10 modes and Allen–Feldman diffusivities of our DFT code, with the cells pooled. A participation ratio is 1 where all atoms share a mode's energy equally.", "known_error": "They weren't checked against measurements. In four cells of various glasses, VASP's wavenumbers agreed within about 5 cm⁻¹ (root mean square). So small a cell describes the lowest band poorly, and overstates a localised mode's participation ratio.", "columns": ["per cent of the modes", "their mean diffusivity in mm²/s", "per cent of the conductivity at 300 K", "their mean participation ratio at Γ"], "by_wavenumber_per_cm": {"0 to 200": [12.2, 0.643, 46.7, 0.25], "200 to 400": [19.8, 0.363, 37.7, 0.32], "400 to 600": [20.4, 0.139, 11.4, 0.28], "600 to 800": [19.6, 0.06, 3.1, 0.2], "800 to 1000": [16.7, 0.036, 1.0, 0.13], "1000 to 1200": [4.5, 0.012, 0.1, 0.05], "1200 to 1400": [1.7, 0.038, 0.0, 0.04], "1400 to 1600": [0.4, 0.015, 0.0, 0.04], "2000 to 2200": [0.4, 0.0, 0.0, 0.01], "2200 to 2400": [0.1, 0.0, 0.0, 0.01], "2400 to 2600": [1.8, 0.002, 0.0, 0.01], "2600 to 2800": [2.3, 0.002, 0.0, 0.01]}}, "notes_on_the_results": {"remarks": ["The cells that count have small voids, as 3% of their volume lies over 2.5 Å from any atom."]}, "run_times": ["r²SCAN+rVV10 relaxation, perturbation theory and Allen–Feldman sums in our DFT code, 6 runs (109 to 114 atoms): 526 to 755 s each on 16 vCPUs (AMD EPYC).", "r²SCAN+rVV10 relaxation, perturbation theory with a field and Allen–Feldman sums in our DFT code, 2 runs (109 to 114 atoms): 696 to 749 s each on 16 vCPUs (AMD EPYC)."]}